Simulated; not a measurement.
{"formula": "Mn2ZrF8", "space_group": "C2/m", "property": "altermagnetism and spin splitting", "method": {"name": "r²SCAN+U (U = 1.7 eV on Mn)", "program": "dft", "known_error": "Its classing of a given order agreed with a second analysis for all 137 antiferromagnets in our tests, so it is as sure as the calculated order and structure."}, "notes": ["The remaining notes are on the crystal's structure and ground state.", "In our tests on five chlorides and bromides, the gap in r²SCAN with a U was up to 1.5 eV too narrow. We have tested no fluoride, whose gap may be several eV too narrow.", "r²SCAN+U can choose the wrong magnetic order, or give one to a crystal that really has none."], "caution": "The crystal's structure or ground state is in some doubt; see the notes after the results.", "structure": {"cell": {"a": 9.397, "b": 7.16, "c": 4.411, "beta": 101.5}, "sites": [["Mn", "4i", 0.3651, 0, 0.6869], ["Zr", "2a", 0, 0, 0], ["F", "4i", 0.1481, 0, 0.7311], ["F", "4i", 0.4059, 0, 0.2228], ["F", "8j", 0.1195, 0.2059, 0.242]], "relaxed_in": "r²SCAN+U (U = 1.7 eV on Mn)", "starting_structure": "a calculated one from the Alexandria database"}, "values": {"is_altermagnet": false, "largest_spin_moment_within_a_sphere_μB": 4.25}, "ground_state": {"method": "r²SCAN+U", "program": "dft", "energy_above_hull_meV_per_atom": 61, "magnetic_order": "antiferromagnetic"}, "notes_on_the_results": {"notes": ["In the calculated order, spins are parallel out to 3.29 Å, and opposed in all of the Mn–Mn pairs at 3.36 Å and in all at 4.34 Å. The real crystal's pattern can be another.", "It isn't an altermagnet, since a translation takes one spin's atoms to the other's, which makes the two spins' bands the same at every k-point. None of the orders that were searched is one.", "The remaining notes are on the crystal's structure and ground state.", "The crystal lies 61 meV per atom above another structure of this formula, one from our own calculations in space group I-42m."]}}